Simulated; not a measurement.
{"formula": "Ba5HfN4F2", "space_group": "Amm2", "property": "electric field gradients and quadrupole couplings", "method": {"name": "r²SCAN", "program": "dft", "known_error": "In our tests on 74 crystals, 83 quadrupole couplings of various elements lay typically 10% from the measured ones, and within 25% four times in five, though small ones can be far off."}, "notes": ["The gradients are for atoms at rest. Vzz is the tensor's principal value of largest size. A coupling is the size of eQVzz/h, for the isotope's tabulated quadrupole moment Q (Stone, IAEA, INDC(NDS)-0833, 2021). A site's number counts its element's sites in the structure's order.", "Spin–orbit coupling is left out, which can move the gradients at and beside Hf. In our tests it moved some heavy elements' by next to nothing, and Bi's in Bi₂Se₃ by over half.", "The remaining notes are on the crystal's structure and ground state.", "The gap in r²SCAN is typically 20 to 30% too narrow, by our tests."], "caution": "Some of these results are doubtful; see the notes after them.", "values": {"sites": {"Ba1": {"Vzz_1e21_V_per_m2": -16.1, "asymmetry": 0.01, "isotope": "137Ba", "quadrupole_coupling_size_MHz": 91.9, "highest_NQR_line_MHz": 46.0}, "Ba2": {"Vzz_1e21_V_per_m2": -12.3, "asymmetry": 0.41, "isotope": "137Ba", "quadrupole_coupling_size_MHz": 70.3, "highest_NQR_line_MHz": 36.1}, "Hf": {"Vzz_1e21_V_per_m2": 0.62, "asymmetry": 0.59, "isotope": "177Hf", "quadrupole_coupling_size_MHz": 50.5, "highest_NQR_line_MHz": 10.4}, "N1": {"Vzz_1e21_V_per_m2": 1.52, "asymmetry": 0.72, "Vzz_axis": "along b", "isotope": "14N", "quadrupole_coupling_size_MHz": 0.749, "highest_NQR_line_MHz": 0.698}, "N2": {"Vzz_1e21_V_per_m2": -1.55, "asymmetry": 0.42, "Vzz_axis": "at 21° to its shortest bond (to Hf)", "isotope": "14N", "quadrupole_coupling_size_MHz": 0.765, "highest_NQR_line_MHz": 0.655}, "F": {"Vzz_1e21_V_per_m2": 0.24, "asymmetry": 0.87}}}, "structure": {"cell": {"a": 7.793, "b": 10.548, "c": 6.421}, "sites": [["Ba", "2a", 0, 0, 0], ["Ba", "8f", 0.2791, 0.1803, 0.4905], ["Hf", "2b", 0.5, 0, 0.0134], ["N", "4c", 0.2825, 0, 0.2024], ["N", "4e", 0.5, 0.1596, 0.8236], ["F", "4d", 0, 0.2124, 0.7636]], "relaxed_in": "r²SCAN", "starting_structure": "a calculated one from the Alexandria database"}, "ground_state": {"method": "r²SCAN", "program": "dft", "energy_above_hull_meV_per_atom": 36, "magnetic_order": "none"}, "notes_on_the_results": {"notes": ["By Löwdin's projections, N1's p orbital along the axis of Vzz holds 1.37 electrons, and the two across it 1.41 each on average; N2's p orbital along the axis of Vzz holds 1.42 electrons, and the two across it 1.38 each on average. These counts move charge from anions to cations, so they compare only between sites with like neighbours, and to about 0.03 electron. In our tests an imbalance of under 0.2 electron followed the gradient poorly.", "Where the asymmetry is near 1, Vzz's sign and axis say little."]}, "run_times": {"this_property": ["r²SCAN single point with electric field gradients (12 atoms, 144 k-points): 25 s on 4 vCPUs (AMD EPYC).", "r²SCAN single point (12 atoms, 144 k-points): 31 s on 4 vCPUs (AMD EPYC).", "Together these used 3.7 vCPU-minutes."]}}